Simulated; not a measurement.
{"formula": "HgGeSe", "space_group": "P3m1", "property": "piezoelectric response", "method": {"name": "r²SCAN+rVV10, from the Berry phases and stresses of strained cells, the Born charges and the vibrations at Γ, at 0 K, with the response to a field in r²SCAN", "program": "dft", "known_error": "In our tests of r²SCAN on three crystals like wurtzite, d₃₃ was 2 to 20% from the measured one, and a soft crystal's coefficients, or those whose electrons' and atoms' parts largely cancel, can be much further off."}, "notes": ["The coefficients are the independent ones of one domain, in Voigt's notation, with x along a and y in the plane of a and b. e is for a held strain, and d for a free crystal. Both change sign in the inverted crystal.", "The remaining notes are on the crystal's structure and ground state.", "With spin–orbit coupling a gap in r²SCAN+rVV10 is usually too narrow, so it needn't be nearer the real one than the gap without."], "caution": "Some of these results are doubtful; see the notes after them.", "values": {"largest_longitudinal_e_C_per_m2": 0.5, "largest_longitudinal_d_pC_per_N": 49.7, "largest_shear_d_pC_per_N": null, "size_of_hydrostatic_d_pC_per_N": 18.1, "largest_longitudinal_g_mV_m_per_N": 385, "largest_thickness_coupling_k2_percent": 11.3, "largest_shear_thickness_coupling_k2_percent": 16.6, "largest_clamped_film_e31f_C_per_m2": 0.73, "largest_harvesting_figure_GPa": 4.6, "e_C_per_m2": {"e15": 0.09, "e22": -0.29, "e31": -0.26, "e33": 0.5}, "d_pC_per_N": null, "elastic_constants_GPa": {"C11": 54.4, "C12": 16.2, "C13": 16.9, "C33": 20.9, "C44": 2.2, "C14": -3.5}}, "structure": {"cell": {"a": 3.623, "c": 7.21}, "sites": [["Hg", "1a", 0, 0, 0], ["Ge", "1b", "1/3", "2/3", 0.3781], ["Se", "1c", "2/3", "1/3", 0.5767]], "relaxed_in": "r²SCAN+rVV10", "starting_structure": "a calculated one from the Alexandria database"}, "ground_state": {"method": "r²SCAN+rVV10", "program": "dft", "energy_above_hull_meV_per_atom": 97, "magnetic_order": "none"}, "notes_on_the_results": {"notes": ["Strain coefficients, for a free crystal, as calculated but too unsure to count: d₁₅ = 88.6, d₂₂ = −15.8, d₃₁ = −15.4 and d₃₃ = 49.0 pC/N.", "The longitudinal e is largest in size along c, at +0.50 C/m². Of that, +0.21 comes from the electrons with the atoms held, and +0.29 from the atoms' shifts, which follow the vibration at 272 cm⁻¹ (53% Ge and 47% Se, by kinetic energy).", "A plate's most nearly longitudinal thickness vibration has a coupling k² of up to 11.3%, with the plate's normal along c. Along it, the static permittivity with the cell held is 10.7, and the stiffness against stretching is 21 GPa. A shear thickness vibration's k² is up to 16.6%, with the normal along (x, y, z) = (0.00, 0.59, 0.80). Its motion is along (x, y, z) = (0.00, −0.54, 0.84), with an e of 0.40 C/m² in size and a stiffness at zero field of 7.7 GPa. The static permittivity along that normal is 11.8.", "In a film that its substrate holds in the plane, the transverse coefficient e₃₁,f, which is the charge on its faces for a stretch in the plane, is up to 0.73 C/m² in size, with the film's normal along (x, y, z) = (0.00, −0.69, 0.73). With that normal, e₃₁,f is −0.73 C/m² for a stretch along (x, y, z) = (1.00, 0.00, 0.00), against −0.01 for one across that. Of the −0.73, −0.39 comes from the electrons with the atoms held, and −0.34 from the atoms' shifts, to which the vibration at 185 cm⁻¹ (51% Ge and 49% Se, by kinetic energy) gives −0.26. The harvesting figure e₃₁,f²/ε is up to 4.6 GPa, with the normal along (x, y, z) = (0.00, −0.67, 0.75), where the film's relative permittivity is 13.1.", "The strain coefficients d are too unsure to count one by one, since together they would change by more than a quarter with C₁₁, C₂₂, … C₆₆ each 1 GPa stiffer and the vibrations stiffer by their likely error. Most of that change comes from the elastic constants. So stiffened, the largest shear coefficient would be 52.6 pC/N. The largest longitudinal d is less sensitive, and is 49.7 pC/N in size, with the field along (x, y, z) = (0.00, −0.54, 0.84). A plate's largest voltage coefficient g is less sensitive, and is 385 mV m/N in size, with the field along c. The hydrostatic coefficient, which is the polarisation that an equal pressure on all sides gives, is less sensitive, and is 18.1 pC/N in size. For a field along the polar axis, in whichever sense gives the larger result, the least of the three principal strain coefficients is −15.4 pC/N.", "Those oversensitive figures came out as follows: the largest shear coefficient 94.1 pC/N.", "A run warned that its k-mesh is coarse for the Berry phase, since the states at two neighbouring points overlap by only 0.76. So e and the figures that follow from it may be off, by an amount that we haven't tested.", "Spin–orbit coupling more than halves the gap in r²SCAN+rVV10, so these values, which leave it out, may be far off.", "The remaining notes are on the crystal's structure and ground state.", "Another structure of this formula, one from Alexandria in space group P2_1/m, lies 25 meV per atom below the crystal.", "In r²SCAN+rVV10, a gap as narrow as this crystal's is often half the real one, or less."]}, "run_times": {"this_property": ["r²SCAN+rVV10 finite-difference Γ-point phonons with their ground state (3 atoms, 375 k-points): 17 s on 16 vCPUs (AMD EPYC).", "r²SCAN DFPT permittivity and Born charges with their ground state (3 atoms, 375 k-points, further k-points of its own for the field's response): 41 s on 4 vCPUs (AMD EPYC).", "r²SCAN+rVV10 single point with Berry-phase polarisation, 5 runs (3 atoms, 405 k-points): 11 to 17 s each on 4 vCPUs (AMD EPYC), summing to 76 s.", "Together these used 12 vCPU-minutes."]}}